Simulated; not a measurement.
{"fragment": "CCCHO", "formula": "C3HO", "face": "Ru(10-15)", "about": "Part of a network of reactions for the thermal atomic layer deposition of Ru on itself. The slab was cut from the crystal at rev-vdW-DF2's lattice (a = 2.711, c = 4.276 Å), and is 7.2 Å thick, with its lowest 50% of atoms held. It has narrow (0001) terraces, between steps of both close-packed sorts. In rev-vdW-DF2's tests of this slab with Cl, CO and an adatom, a finer k-mesh than the energies' moved an energy of adsorption by up to 0.01 eV (0.6%), a wider cell (where the site was the same) by 0.01 eV (0.6%), and more held layers by 0.13 eV (7.0%), where the percentages are of those energies' mean size.", "method": "Plane-wave PAW DFT. rev-vdW-DF2 made the structures and vibrations, from starts that learned potentials proposed, and r²SCAN+rVV10, optB88-vdW and RPBE are single points on those structures. optB88-vdW is close kin to rev-vdW-DF2, so their agreement shows little, and RPBE has no dispersion, so it binds large fragments too weakly. A star marks what is adsorbed. Each fragment is alone in its cell on a clean face, where a film that grows is crowded and rough. Energies are electronic, with no zero-point energy unless they say so. The slab is Ru80, with its lowest 40 atoms held, in a cell of 1.35 nm² by 22.5 Å, with a dipole correction. Its k-mesh is 2×2 shifted for structures and 3×3 for energies, which are extrapolated from a Gaussian smearing of 0.2 eV. Each energy had a search for lower electronic states. rev-vdW-DF2's also tested for a magnet, and the other methods have spin only where it found one. Free molecules and solids were relaxed in rev-vdW-DF2 too, in cells and meshes of their own, and each method has one cutoff for them and the slab. Atoms count as bonded within 1.22 times the sum of their covalent radii plus 0.1 Å, and hollows of different stacking aren't told apart. Wavenumbers are with the slab held still, so by the reduced mass the stretch of a bond to one of its atoms is too low, by up to about half where that atom is much the lighter.", "search": "The learned potential PET-MAD relaxed 112 starts, which were made by docking it at random sites. It then tried 64 changes to the lowest. Another learned potential relaxed 144 more starts. DFT relaxed 5 of the proposed structures.", "known_errors": ["Against 9 binding energies of H, O and small molecules on Ru, Rh and Ir, derived from measurements, the mean absolute error was 0.33 eV (29% of the mean size) in rev-vdW-DF2, 0.49 (43%) in r²SCAN+rVV10, 0.33 (29%) in optB88-vdW and 0.29 (25%) in RPBE. In rev-vdW-DF2, all of them were too strong. RPBE's error is mostly that of NH₃ and two alkanes, which it binds too weakly or not at all. In rev-vdW-DF2, 7 differences between them of over 0.2 eV (0.61 on average) were 25% off, and 100% had the right sign. So rev-vdW-DF2 missed our pass mark (0.2 eV and 25%, with differences under 50% off and 85% right in sign). Trends between faces are barely tested. No measured case had a halogen, a precursor or a large ligand, or was on Mo or a compound.", "A random 75 early fragments were searched again, about three times as hard and from another seed. In rev-vdW-DF2 that found a state over 0.1 eV lower (3% of a mean formation energy) in 6 of them, by at most 0.8 eV. The larger ones among them had had about 50 to 65 starts on PET-MAD, where later ones have 112."], "formation_energy_eV": {"reaction": "3 CH4(g) + H2O(g) → CCCHO* + 6.5 H2(g)", "rev-vdW-DF2": 2.99, "r²SCAN+rVV10": 3.31, "optB88-vdW": 3.06, "RPBE": 4.27, "range": "1.28 eV, 38% of their mean size (0.32 eV without RPBE)", "signs": "agree"}, "in_rev-vdW-DF2": {"bonded": "C to 3 Ru; C to 2 Ru; C to 1 Ru; O to 1 Ru", "bonds_to_the_slab_Å": {"C1–Ru(s)": [2.0, 2.05, 2.08], "C2–Ru(s)": [2.11, 2.22], "C3–Ru(s)": [2.18], "O5–Ru(s)": [2.13]}, "own_bonds_Å": {"C1–C2": 1.42, "C2–C3": 1.44, "C3–H4": 1.1, "C3–O5": 1.31}, "bader_charge_e": -1.08, "bader_charges_e": {"C1": -0.5, "C2": -0.27, "C3": 0.63, "H4": 0.07, "O5": -1.01}, "work_function_eV": {"clean": 4.87, "with_it": 4.98}, "d_band_centre_of_the_bonded_atoms_when_clean_eV": -1.45, "largest_move_of_a_slab_atom_Å": 0.14, "wavenumbers_cm-1": "83 208 278 313 380 405 432 494 683 871 1019 1200 1278 1324 2952", "poses_and_their_eV_above_it_on_the_structures_mesh": [["C to 3 Ru; C to 2 Ru; C to 1 Ru; O to 1 Ru", 0.0], ["C to 3 Ru; C to 2 Ru; C to 1 Ru; O to 1 Ru", 0.08], ["C to 3 Ru; C to 2 Ru; O to 1 Ru", 0.13], ["C to 4 Ru; C to 2 Ru; C to 1 Ru; O to 2 Ru", 0.13], ["C to 4 Ru; C to 2 Ru; O to 1 Ru", 0.21]], "structure_Å": "C1 0.00 0.00 -0.05; C2 1.16 0.13 0.75; C3 1.65 -0.77 1.76; H4 0.99 -1.49 2.26; O5 2.94 -0.75 2.03; Ru(s) 0.21 1.41 -1.52; Ru(s) 0.53 -1.40 -1.50; Ru(s) -1.90 -0.24 -0.62; Ru(s) 2.47 1.56 -0.10; Ru(s) 2.81 -1.13 -0.06"}, "run_times": ["a search for a fragment's poses with the learned potential PET-MAD (85 atoms): 738 s on 16 vCPUs (Intel Xeon).", "relaxations with a learned potential, and not DFT (85 atoms): 23 s on one shared H100.", "rev-vdW-DF2 relaxation of a slab, 6 runs (80 to 85 atoms): 45 to 417 s each on 16 vCPUs (AMD EPYC, Intel Xeon).", "rev-vdW-DF2 single point on a slab, with a search for lower electronic states, 3 runs (80 to 85 atoms): 29 to 2,020 s each on 16 vCPUs (AMD EPYC, Intel Xeon).", "r²SCAN+rVV10 single point on a slab, with a search for lower electronic states, 2 runs (80 to 85 atoms): 156 to 164 s each on 16 vCPUs (AMD EPYC).", "optB88-vdW single point on a slab, with a search for lower electronic states, 2 runs (80 to 85 atoms): 54 to 80 s each on 16 vCPUs (AMD EPYC).", "RPBE single point on a slab, with a search for lower electronic states, 2 runs (80 to 85 atoms): 37 to 63 s each on 16 vCPUs (AMD EPYC).", "rev-vdW-DF2 force constants of an adsorbate by finite differences in the DFT code (85 atoms): 654 s on 16 vCPUs (AMD EPYC)."]}